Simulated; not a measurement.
{"property": "adsorption energy", "adsorbate": "OH", "adsorbate_name": "hydroxyl radical", "adsorbate_formula": "HO", "surface": "bare α-Al₂O₃(1-102)", "series": ["Adsorption of OHx on bare α-Al₂O₃(1-102), changing the number of H", "Adsorption of the radicals CH3, NH2, OH and F on bare α-Al₂O₃(1-102), changing the element", "Adsorption of OH on bare Al₂O₃, changing its form and face", "Adsorption of OH on α-Al₂O₃(1-102), changing how the surface is ended"], "definition": "The energy of the slab with one adsorbate, less those of the relaxed clean slab and the free adsorbate, so that a negative one means binding. It has no zero-point, thermal or spin–orbit term.", "method": "Plane-wave PAW DFT, with a dipole correction and Gaussian smearing of 0.01 eV, extrapolated to none. r²SCAN+rVV10 relaxed the slabs at a cutoff of 570 eV with the Γ point. rev-vdW-DF2, RPBE-D3 and HSE06-D3 are self-consistent single points on those structures, at 510 eV. D3 is the dftd3 library's, with zero damping for RPBE and Becke–Johnson damping for HSE06. The free adsorbate is in a box, at Γ. The DFT code's cutoffs are the middle of a smooth edge, and its single points have its search for lower electronic states. Its runs with the adsorbate are spin-polarised, with the total moment held. This state may have a partly filled band, so it and the clean slab also had single points with a Γ-centred 3×3 mesh. Those move its energy in r²SCAN+rVV10 only by 0.00 eV, and the first mesh's values are kept.", "slab": "The slab was cut from the bulk crystal, with 3 layers of five planes, of which the lowest is held. Its back is bare and relaxed. Its cell has 90 O and 60 Al, and one adsorbate on one side, which is 0.82 per nm².", "search": "The learned potential PET-MAD with D3 proposed poses from 80 starts and 24 further moves. DFT took a few steps in 8 trials, and went on to relax 3. The search was for the whole molecule, and didn't look for its reactions, whose products may lie much lower. Starts were put in contact, so a barrier may lie between the gas and a structure here.", "known_errors": "Against 25 measured energies of small molecules on bare MgO, TiO₂ and ZnO, r²SCAN+rVV10 passed our check. It missed them by 0.12 eV on average (20% of their mean), always binding too strongly, and changes between like cases by 0.08 eV (23%). The other methods' errors in the energies were 9% in rev-vdW-DF2, 17% in RPBE-D3, 24% in HSE06-D3 and 19% in ωB97M-V. None of those adsorbates was a radical or a reactive fragment, so this case counts as unchecked. In 76 adsorptions of molecules on silicon and, less often, its oxide and nitride, mostly weak ones, the mean differences from our values corrected to CCSD(T) were 8% (0.05 eV) for r²SCAN+rVV10, 10% for rev-vdW-DF2, 12% for ωB97M-V, 15% for RPBE-D3 and 17% for HSE06-D3. In 70 random cases, two searches that were at least as thorough as this one differed by over 0.05 eV in five (by up to 1.2 eV, or about 50%), and in a sixth only one of them found a minimum with the molecule whole. So a lower structure is missed in a few per cent or more. In 25 cases, 1.3 to 2 times the area moved the energy by 0.02 eV on average (1%), and 0.19 at most. In 27 cases on nine crystalline faces, a slab half as thick again moved it by 0.01 eV on average (1%) and 0.08 at most, but on rutile TiO₂(110) the thickness moved it by up to 0.3 eV (12%).", "doubts": ["Some of these results are doubtful; see the notes after them."], "adsorption_energy_eV": {"r²SCAN+rVV10": -1.64, "rev-vdW-DF2": -1.93, "RPBE-D3": -1.74, "HSE06-D3": -1.13}, "agreement": "The 4 functionals agree on the sign. They span 0.80 eV, or 49% of r²SCAN+rVV10's value.", "in_r²SCAN+rVV10": {"geometry": {"about": "A bond here is a distance within 0.4 Å of the sum of two covalent radii, or 0.3 Å with H.", "binding": "Its O is bonded to 1 Al of the surface. It donates 1 hydrogen bond.", "bonds_to_the_surface": {"adsorbate O to surface Al (which had bonds to 5 O)": {"ang": [1.8], "bond_index_ICOBI": [0.55]}}, "hydrogen_bonds_ang": [{"adsorbate O–H···O": 2.02}], "height_of_its_lowest_O_over_the_outermost_O_ang": 1.48, "its_most_changed_bonds_free_and_adsorbed_ang": {"O–H": [[0.973, 0.976]]}, "largest_move_in_the_slab_but_for_H_ang": {"Al": 0.32}, "shortest_distance_to_its_periodic_images_ang": 9.93}, "parts_of_the_energy_eV": {"straining_the_slab": 0.76, "straining_the_adsorbate": 0.0, "joining_the_two_in_those_shapes": -2.4}, "rVV10's_term_within_the_whole_eV": -0.1, "bader_charges_e": {"net_on_the_adsorbate's_atoms": -0.54, "at_its_closest_bonds_before_and_after": {"adsorbate O": [-0.56, -1.15], "surface Al (which had bonds to 5 O)": [2.58, 2.6]}}, "dipole_of_the_free_adsorbate_debye": 1.64, "shift_of_the_vacuum_level_on_adsorption_eV": 0.36, "moments_muB": {"free_adsorbate": 1.0, "clean_slab": 0.0, "slab_with_the_adsorbate": 1.0, "of_which_on_the_adsorbate_by_hirshfeld": 0.37, "largest_on_an_atom_of_the_slab": {"O": 0.31}}, "vibrations": {"about": "Harmonic and unscaled. The slab is fixed but for atoms bonded to the adsorbate (unless 6.5 or more times as heavy as their partner), so some modes are partly the slab's. The zero-point change is with all of it fixed. The adsorbed list has only modes with over 12% of their kinetic energy on the adsorbate. Modes against the surface are rough, and those under 100 cm⁻¹ aren't listed.", "free_per_cm": [3716], "adsorbed_per_cm": [3550, 895, 585, 508, 220, 162, 135], "change_of_zero_point_energy_on_adsorption_eV": 0.13}, "other_relaxed_structures": [{"binding": "Its O is bonded to 1 Al of the surface.", "closest_bonds": ["adsorbate O to surface Al (which had bonds to 5 O), 1.84 Å"], "energy_from_the_same_zero_eV": -1.59}], "structure": {"about": "In Å, from the slab's nearest atom, with z along the outward normal.", "cell_ang": [[10.798, 0.0, 0.0], [0.674, 11.272, 0.0], [0.0, 0.0, 26.0]], "adsorbate": ["O 0.76 -0.39 1.58", "H 1.64 -0.77 1.41"], "nearest_atoms_of_the_slab": ["Al 0.00 0.00 0.00", "O 3.19 -0.78 0.12", "O 0.77 -1.74 -0.84", "O 1.56 0.80 -0.84", "O -1.50 -1.12 0.09", "O -0.99 1.49 0.12", "Al 3.43 1.01 -0.31", "Al 2.23 -0.87 -1.59", "O 2.73 -3.43 0.11", "Al 1.00 -3.51 -0.30", "Al 4.07 -2.26 -0.31"]}}, "orbital_levels_from_the_vacuum_eV": {"about": "A thin slab's edges differ from a thick crystal's, and may be those of either face. An empty level within 1.2 eV of the vacuum is left out.", "r²SCAN+rVV10": {"clean_slab_over_the_whole_zone": {"highest_filled": -6.55, "lowest_empty": -1.76}, "free_adsorbate": {"highest_filled": -7.69, "lowest_empty": -5.34}, "with_the_adsorbate_on_the_mesh": {"highest_filled": -6.9, "lowest_empty": -6.8, "shares_of_those_on_the_adsorbate": [0.2, 0.37]}}, "HSE06": {"clean_slab_over_the_whole_zone": {"highest_filled": -7.35, "lowest_empty": -1.57}, "free_adsorbate": {"highest_filled": -8.82, "lowest_empty": -4.72}, "with_the_adsorbate_on_the_mesh": {"highest_filled": -7.43, "lowest_empty": -6.71, "shares_of_those_on_the_adsorbate": [0.32, 0.45]}}}, "notes_on_the_results": {"doubts": ["With the adsorbate the slab has little or no gap in r²SCAN+rVV10, so the energy may depend more than usual on the cell, the mesh and the functional."]}, "runs_below": "They are those on the slab with its adsorbate, and any that ran out of memory. The references' had like inputs, and are left out with their warnings. The first steps were stopped after six on purpose, which the DFT code can call a failure.", "run_times": ["search for poses with the learned potential PET-MAD-S 1.6.0 and D3 (152 atoms): 894 s on 16 vCPUs (AMD EPYC).", "r²SCAN+rVV10 first steps from several poses in the DFT code, 2 runs (152 atoms): 515 to 775 s each on 8 vCPUs (AMD EPYC).", "r²SCAN+rVV10 relaxation, 3 runs (152 atoms): 92 to 423 s each on 8 vCPUs (AMD EPYC, Intel Xeon).", "r²SCAN+rVV10 forces at displaced structures, for vibrations, in the DFT code (152 atoms): 1,303 s on 8 vCPUs (Intel Xeon).", "r²SCAN+rVV10 single point, 2 runs (152 atoms): 140 to 691 s each on 8 vCPUs (AMD EPYC, Intel Xeon).", "rev-vdW-DF2 and RPBE single points (152 atoms): 510 s on 8 vCPUs (Intel Xeon).", "HSE06 single point (152 atoms): 1,360 s on 8 vCPUs (Intel Xeon).", "r²SCAN+rVV10 single point (152 atoms): 390 s on 16 vCPUs (AMD EPYC)."]}